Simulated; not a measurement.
{"formula": "BaNi5Si2", "space_group": "Immm", "property": "relaxed structure and formation energy", "method": {"name": "r²SCAN", "program": "dft", "known_error": "On alloys and other crystals with few anions or none in our tests, it missed measured formation enthalpies by 0.05 eV per atom and volumes by 1.5% on average. Its competing phases and elements may have used any of our builds. Put on one zero, their energies agreed within 0.13 meV per atom in nine of ten, but about one magnetic run in fifty ended in another state."}, "notes": ["A learned potential took the relaxation's first steps, and DFT finished it. No distortion of lower symmetry was looked for, except any that an order of spins or orbitals brings, so the crystal may be unstable against one.", "The hull is built from a list of measured and predicted phases of these elements, in the same method. Most of those were relaxed by a learned potential and then loosely by DFT, which in a few left the potential's cell as it was.", "In our tests the cohesive energies of 22 transition metals missed by 0.4 eV per atom on average, and a compound carries its elements' errors in proportion.", "The states at the Fermi level are averaged over about 0.1 eV.", "A label such as Ni1 counts that element's sites, in the structure's order.", "The formation energy is relative to bcc Ba, ferromagnetic fcc Ni and diamond Si.", "Our list of phases has no other structure of this formula, so none was compared."], "values": {"formation_energy_eV_per_atom": -0.315, "energy_above_hull_meV_per_atom": 136, "cohesive_energy_eV_per_atom": 4.65, "band_gap_eV": 0.0, "states_at_fermi_level_per_eV_per_atom": 0.58, "unenhanced_sommerfeld_coefficient_mJ_per_K2_per_mol_of_atoms": 1.36, "density_g_per_cm3": 6.75, "volume_Å3_per_atom": 14.98, "magnetic_order": "none", "dimensions_of_bonding": 3, "is_polar": false, "nearest_neighbours_Å": {"Ni–Si": 2.24, "Ba–Ni": 3.24}, "neighbours": {"Ba": "14 Ni (8 at 3.24, 2 at 3.29 and 4 at 3.49 Å), 4 Si at 3.27 Å and 2 Ba at 3.69 Å", "Ni1": "2 Si at 2.24 Å (180° apart), 8 Ni at 2.77 Å and 2 Ba at 3.29 Å", "Ni2": "3 Si (2 at 2.28 and 1 at 2.31 Å), 5 Ni (1 at 2.44, 2 at 2.59 and 2 at 2.77 Å) and 3 Ba (2 at 3.24 and 1 at 3.49 Å) [1 more Ni at 3.34 Å]", "Si": "7 Ni (1 at 2.24, 4 at 2.28 and 2 at 2.31 Å) and 2 Ba at 3.27 Å"}, "shortest_distances_of_other_pairs_Å": {"Si–Si": 3.69}, "lowest_mixture_of_other_formulas": [{"formula": "Ni3Si", "space_group": "Pm-3m", "share_of_atoms": 0.5, "formation_energy_eV_per_atom": -0.437, "structure_is_from": "the Materials Project"}, {"formula": "BaNi2Si", "space_group": "Pmmn", "share_of_atoms": 0.5, "formation_energy_eV_per_atom": -0.467, "structure_is_from": "OQMD"}], "energy_above_that_mixture_meV_per_atom": 136}, "structure": {"cell": {"a": 3.688, "b": 6.575, "c": 9.887}, "sites": [["Ba", "2a", 0, 0, 0], ["Ni", "2d", 0.5, 0, 0.5], ["Ni", "8l", 0, 0.1853, 0.3312], ["Si", "4j", 0.5, 0, 0.273]], "relaxed_in": "r²SCAN", "before_relaxation": {"source": "a guess, made by putting other elements into a known structure and scaling its cell", "space_group": "Immm", "cell": {"a": 3.675, "b": 6.775, "c": 9.522}, "sites": [["Ba", "2a", 0, 0, 0], ["Ni", "2d", 0.5, 0, 0.5], ["Ni", "8l", 0, 0.1886, 0.3496], ["Si", "4j", 0.5, 0, 0.2571]]}}, "notes_on_the_results": {"notes": ["No lower state came from starting with parallel or opposed spins."]}, "run_times": {"relaxation_and_ground_state": ["The learned potential PET-OMat, first guess at the structure, which DFT may not use (8 atoms): 12 s on 4 vCPUs (AMD EPYC).", "r²SCAN single point, 8 runs (8 atoms): from 8 s (288 k-points, light settings) to 18 s (864 k-points) on 4 vCPUs (AMD EPYC), summing to 96 s.", "r²SCAN single point, 4 runs (16 atoms, spin-polarised, light settings): from 12 s (144 k-points) to 23 s (192 k-points) on 16 vCPUs (AMD EPYC), summing to 68 s.", "r²SCAN relaxation (8 atoms, 320 k-points, 6 steps): 10 s on 16 vCPUs (AMD EPYC).", "r²SCAN single point with band energies (8 atoms, 384 k-points, bands at 299 k-points): 13 s on 16 vCPUs (AMD EPYC).", "Together these used 31 vCPU-minutes."]}}